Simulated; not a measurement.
{"formula": "Rb2U3MoO12", "space_group": "C2/m", "property": "effective masses", "method": {"name": "r²SCAN+U without spin–orbit coupling or phonons, as the bare bands' conductivity masses, averaged over each edge's carriers at 300 K", "program": "The DFT code and BoltzTraP2 26.3.1", "known_error": "We have no test on magnets or on bands as narrow as its electrons', whose masses depend strongly on the functional and the U, and whose real carriers often hop as small polarons."}, "notes": ["A carrier's mass is the harmonic mean over directions.", "The distance to the next band is the least at one k-point, among the states within 0.1 eV of the edge.", "A density-of-states mass is that of one band with both spins which would hold as many carriers.", "The moments are held in their order, which a real crystal may have lost at 300 K. Another order, even of nearly the same energy, can halve or double a heavy mass.", "These masses can depend strongly on the U, and with the same U two codes differed by a quarter in one of our tests. Real carriers in such a crystal may hop as small polarons, which are left out.", "In reality an actinide's 5f bands are much changed by spin–orbit coupling and by correlation, which are left out, so the figures for any edge that is made of them are only a rough guide.", "Coordinates of k are in the reciprocal axes of the conventional cell.", "The remaining notes are on the crystal's structure and ground state.", "The gap in r²SCAN+U may be too narrow, but a U on Mo or W can also open a gap in a crystal that is really a metal.", "r²SCAN+U can choose the wrong magnetic order, or give one to a crystal that really has none.", "With a U, an order of the d orbitals can distort a crystal far more than it really does."], "values": {"electron_mass_mₑ": 7.0, "electron_masses_by_direction_mₑ": {"at 2° from a": 3.6, "along b": 7.9, "at 2° from the normal to the ab plane": 40}, "electron_density_of_states_mass_mₑ": 4.5, "effective_density_of_conduction_states_at_300_K_per_cm3": 2.4e+20, "conduction_bottom_at": "zone-boundary point k = (1, 0, −0.5)", "distance_to_the_next_conduction_band_of_its_spin_eV": 0.06, "distance_to_the_conduction_bottom_of_the_other_spin_eV": 0.11, "hole_mass_mₑ": 2.0, "hole_masses_by_direction_mₑ": {"at 10° from the normal to the ab plane": 1.4, "at 10° from a": 1.9, "along b": 3.5}, "hole_density_of_states_mass_mₑ": 1.2, "effective_density_of_valence_states_at_300_K_per_cm3": 3.4e+19, "valence_top_at": "Γ", "distance_to_the_next_valence_band_of_its_spin_eV": 0.06, "distance_to_the_valence_top_of_the_other_spin_eV": 1.38}, "structure": {"cell": {"a": 12.959, "b": 7.88, "c": 7.577, "beta": 122.33}, "sites": [["Rb", "4i", 0.3709, 0, 0.1394], ["U", "2a", 0, 0, 0], ["U", "4f", 0.25, 0.25, 0.5], ["Mo", "2c", 0, 0, 0.5], ["O", "4i", 0.0615, 0, 0.8151], ["O", "4i", 0.3213, 0, 0.5555], ["O", "8j", 0.1219, 0.1807, 0.5634], ["O", "8j", 0.1305, 0.1947, 0.1844]], "relaxed_in": "r²SCAN+U (U = 1 eV on uranium and 2.7 eV on Mo)", "starting_structure": "a calculated one from the Alexandria database"}, "ground_state": {"method": "r²SCAN+U", "program": "dft", "energy_above_hull_meV_per_atom": 92, "magnetic_order": "ferromagnetic"}, "notes_on_the_results": {"notes": ["The remaining notes are on the crystal's structure and ground state.", "The crystal's structure is within 0.1 Å of space group R-3m.", "The crystal's relaxation began in space group R-3m with 18 atoms in the primitive cell, and didn't keep that symmetry."]}, "run_times": {"this_property": ["r²SCAN+U single point with band energies, 5 runs (18 atoms, 128 k-points, spin-polarised): from 57 s (bands at 218 k-points) to 3.3 min (bands at 320 k-points) on 16 vCPUs, summing to 9.9 min.", "BoltzTraP2, band interpolation and Boltzmann transport (18 atoms, 15 bands, 526 irreducible k-points): 9 s on 4 vCPUs (AMD EPYC).", "Together these used 2.6 vCPU-hours."]}}